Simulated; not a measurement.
{"formula": "La2AlRhO6", "space_group": "Fm-3m", "property": "Bader charges", "method": {"name": "r²SCAN, with Bader's analysis of the density", "program": "our DFT code", "known_error": "In our tests on over 100 crystals, our DFT code's and VASP's mean charges of an element differed by 0.01 e in the median, and by about 0.3 e at most, in perchlorates, where our DFT code's match a calculation with all the electrons."}, "notes": ["A Bader charge is not an oxidation state: in a salt it's usually smaller, and in an alloy it also counts how the atoms share the space.", "Our own script averages the atoms' charges, and gives any maximum of the density on a bond between two like atoms of a non-metal or metalloid to those atoms.", "The remaining notes are on the crystal's structure and ground state.", "In our tests on compounds of Rh, Ir, Pd, Pt or Au with oxygen or a halogen, the gap in r²SCAN was typically 30 to 50% narrower than HSE06's, which may itself be too wide."], "structure": {"cell": {"a": 7.728}, "sites": [["La", "8c", 0.25, 0.25, 0.25], ["Al", "4a", 0, 0, 0], ["Rh", "4b", 0.5, 0.5, 0.5], ["O", "24e", 0.2415, 0, 0]], "relaxed_in": "r²SCAN", "starting_structure": "a calculated one from the Alexandria database"}, "values": {"mean_charges_e": {"La": 2.16, "Al": 2.6, "Rh": 1.4, "O": -1.39}, "mean_basin_volumes_Å3": {"La": 17.4, "Al": 3.0, "Rh": 10.5, "O": 11.2}}, "ground_state": {"method": "r²SCAN", "program": "our DFT code", "energy_above_hull_meV_per_atom": 66, "magnetic_order": "none"}, "run_times": {"this_property": ["Our DFT code, r²SCAN single point with Bader charges (10 atoms, 7×7×7 k-mesh): 10 s on 4 vCPUs (AMD EPYC)."]}}